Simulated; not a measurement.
{"formula": "Cu2MnAlSe4", "space_group": "I-4", "property": "Bader charges", "method": {"name": "r²SCAN, with Bader's analysis of the density", "program": "our DFT code", "known_error": "In our tests on over 100 crystals, our DFT code's and VASP's mean charges of an element differed by 0.01 e in the median, and by about 0.3 e at most, in perchlorates, where our DFT code's match a calculation with all the electrons."}, "notes": ["A Bader charge is not an oxidation state: in a salt it's usually smaller, and in an alloy it also counts how the atoms share the space.", "Our own script averages the atoms' charges, and gives any maximum of the density on a bond between two like atoms of a non-metal or metalloid to those atoms.", "Electrons between the atoms, as in an electride, count as an atom's unless the density has a maximum there.", "The remaining notes are on the crystal's structure and ground state.", "Without a U, r²SCAN can turn an insulating sulfide or selenide with moments into a metal, as r²SCAN did GaV₄S₈ in our tests, though most such metals had no gap in HSE06 either.", "r²SCAN can give a metal moments that are too large, or that the real one lacks, and can choose the wrong order."], "caution": "The crystal's structure or ground state is in some doubt; see the notes after the results.", "structure": {"cell": {"a": 5.587, "c": 11.284}, "sites": [["Cu", "2a", 0, 0, 0], ["Cu", "2c", 0, 0.5, 0.25], ["Mn", "2b", 0, 0, 0.5], ["Al", "2d", 0, 0.5, 0.75], ["Se", "8g", 0.2437, 0.2426, 0.1282]], "relaxed_in": "r²SCAN", "starting_structure": "a calculated one, made by putting other elements into a structure from the Materials Project or the Crystallography Open Database and relaxing it with the learned potential PET-OMat"}, "values": {"mean_charges_e": {"Cu": 0.48, "Mn": 1.12, "Al": 2.2, "Se": -1.07}, "mean_basin_volumes_Å3": {"Cu": 14.9, "Mn": 14.7, "Al": 6.5, "Se": 31.3}}, "ground_state": {"method": "r²SCAN", "program": "our DFT code", "energy_above_hull_meV_per_atom": 8, "magnetic_order": "ferromagnetic"}, "notes_on_the_results": {"notes": ["The remaining notes are on the crystal's structure and ground state.", "The Mn ions lie on a symmetry axis and, by a rough count from the net moment, may have their d level partly filled. Uniform strains that split it led to no clearly lower state, but no run started from a Jahn–Teller distortion that alternates from ion to ion. So r²SCAN could have missed a gap that needs such a distortion, or an order of the orbitals or charges."]}, "run_times": {"this_property": ["Our DFT code, r²SCAN single point with Bader charges (8 atoms, 600 k-points, spin-polarised): 49 s on 16 vCPUs (AMD EPYC)."]}}